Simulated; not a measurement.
{"formula": "LaPt2In7", "space_group": "I4/mmm", "property": "surface energy and work function", "of": {"face": "(1 0 3)", "termination": "half a plane of La, with In at 0.68 Å beneath it as cut"}, "method": {"name": "r²SCAN on a slab", "program": "dft", "known_error": "In our r²SCAN tests, work functions were 0.2 eV too low on average and up to 0.7 (37 faces of 16 crystals), and five elements' mean surface energies within 21% of measurement; compounds' are untested."}, "notes": ["The surface stress is rough: in our test on one face of a metal, it went from 0.8 to 1.9 N/m with the mesh and the thickness.", "The cut leaves half of one plane on each side, and a face that ends in a whole plane can have very different values.", "The slab is bare and stoichiometric. A learned potential (PET-OMat) chose its cut and starting positions, from which r²SCAN relaxed it. A reconstruction may have been missed, and no other thickness was tried.", "The values leave out spin–orbit coupling."], "values": {"surface_energy_J_per_m2": 0.93, "work_function_eV": 3.47, "tensile_surface_stress_averaged_over_directions_N_per_m": 1.1, "outer_atoms_move_out_from_slab_middle_A": {"La": -0.04}}, "structure": {"cell": {"a": 4.661, "c": 21.851}, "sites": [["La", "2a", 0, 0, 0], ["Pt", "4e", 0, 0, 0.175], ["In", "2b", 0, 0, 0.5], ["In", "4d", 0, 0.5, 0.25], ["In", "8g", 0, 0.5, 0.1089]], "relaxed_in": "r²SCAN", "starting_structure": "a guess, made by putting other elements into another crystal's structure, and relaxing or resizing it with learned potentials", "slab": {"atoms": 60, "thickness_A": 11.8, "surface_cell": {"a": 9.32, "b": 13.18, "gamma": 100.2}}}, "ground_state": {"method": "r²SCAN", "program": "dft", "energy_above_hull_meV_per_atom": 0, "magnetic_order": "none"}, "notes_on_the_results": {"notes": ["The cut breaks 16.5 In–In (3.08 to 3.33 Å), 9.9 La–In (3.30 to 3.33 Å) and 6.6 Pt–In (2.74 to 2.85 Å) bonds per nm², for the two new faces together.", "Another cut of this face gives 0.94 J/m², as the mean of its two sides."]}, "run_times": {"this_property": ["The learned potential PET-OMat, first guess at the structure, which DFT may not use (10 atoms): 8 s on 4 vCPUs (AMD EPYC).", "The learned potential PET-OMat, screening and relaxations of candidate slabs, 3 runs (at most 112 atoms): from 75 s (1 face) to 4.8 min (14 faces) on 16 vCPUs (AMD EPYC), summing to 7.3 min.", "r²SCAN relaxation in a fixed cell, 5 runs (cell with vacuum): from 38 s (20 atoms, 36 k-points, 4 steps) to 12 min (30 atoms, 32 k-points, 14 steps) on 16 vCPUs (Intel Xeon), summing to 30 min.", "r²SCAN single point, 10 runs: from 35 s (20 atoms, 81 k-points, cell with vacuum) to 4.1 min (60 atoms, 30 k-points, cell with vacuum) on 16 vCPUs (Intel Xeon), summing to 21 min.", "Together these used 16 vCPU-hours.", "These runs were for 5 cuts of its faces together."]}}